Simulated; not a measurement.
{"reaction": "SiH3(NSi2H6) + HF → SiH3F + disilazane", "what": "Exchange of NSi2H6 in trisilylamine (TSA) with HF, in the gas", "ligands": {"NSi2H6": "disilylamido"}, "about": "Each species is calculated as one uncharged molecule in vacuum, in its lowest form found, whatever its form in a real solid, liquid or vapour. Molecules are chosen to fill series, and some have never been made.", "series": ["Exchange of X in SiH3X with HF, in the gas", "Exchange of NSi2H6 in SiH3(NSi2H6) with a co-reactant, in the gas"], "method": {"program": "The DFT code, in Gaussian basis sets, with all electrons and scalar relativity (X2C).", "structures": "Shapes, conformers and spins were searched with the learned potential OrbMol-v2. The lowest few of each spin were then relaxed in PBE0-D3(BJ), which also gave the harmonic vibrations. That used x2c-TZVPPall on C and H, and the energies' basis on other atoms.", "energies": "Single points on those structures, each with a search for lower electronic states, in x2c-TZVPPall (quadruple zeta from K on) with added diffuse functions, and with no counterpoise correction. Open shells are unrestricted, and so is a singlet where that lowers it. Each species has the spin that is lowest in ωB97M-V, which is the main method. ωB97M(2) is a double hybrid.", "CCSD(T)": "On restricted Hartree–Fock orbitals, in x2c-TZVPPall, plus MP2's change on going to x2c-QZVPPall with added diffuse functions. Hf to Hg instead have cc-pwCVTZ-PP and cc-pwCVQZ-PP, with core potentials. The valence is correlated, with any shells just under it, and the rest is frozen. It isn't extrapolated to a complete basis.", "thermal_terms": "An ideal gas at 1 bar, of rigid rotors with PBE0-D3(BJ)'s unscaled harmonic vibrations. The entropy of modes under about 100 cm⁻¹ is damped by Grimme's formula. Only one conformer counts, so entropies and free energies of floppy molecules are rough. All the methods share these terms, and the spin–orbit shift.", "charges_and_bond_orders": "Intrinsic charges and spin populations come from the DFT code's own form of intrinsic atomic orbitals, and bond orders are Wiberg–Mayer indices in similar orbitals.", "spin_orbit_coupling": "Only degenerate radicals' first-order lowering is counted, from their PBE0 orbitals, or for a free atom from the DFT code's built-in PBE atom."}, "check_against_measurements": "This reaction counts as unchecked, as the check had too few cases like it. On 30 measured exchange enthalpies (nearly all the mean, per ligand, of replacing all of a centre's halides, methyls or hydrides with HF or water), ωB97M-V is off by a mean of 5 kJ/mol (11%), and passes the marks that were set beforehand.", "check_of_the_search": "Of 139 random reactions that were searched again, with 2.5 times the effort and other random starts, 0 of 263 species and 2 of 32 saddles came out over 4 kJ/mol lower. The largest fall in a barrier was 41 kJ/mol (13%). The reaction enthalpies moved by a mean of 0.1 kJ/mol (0.04%). That leaves out 1 whose repeat hadn't ended.", "products_less_reactants": {"enthalpy_at_298_K_kJ_per_mol": {"ωB97M-V": -65.7, "PBE0-D3(BJ)": -59.0, "r²SCAN-D4": -68.0, "ωB97M(2)": -64.9, "CCSD(T)": -64.3}, "agreement": "The 5 values agree on its sign. They span 9 kJ/mol, or 14% of ωB97M-V's.", "its_parts_kJ_per_mol": {"ωB97M-V electronic energy": -67.6, "spin–orbit shift": 0.0, "PBE0-D3(BJ) zero-point energy": 5.0, "heating to 298 K": -3.1}, "PBE0-D3(BJ)_entropy_at_298_K_J_per_mol_K": 19, "ωB97M-V_Gibbs_energy_at_1_bar_kJ_per_mol": {"298 K": -71, "500 K": -75, "700 K": -77}, "D3(BJ)_dispersion's_part_of_PBE0's_value_kJ_per_mol": 9.1}, "barrier": {"path": "One step, in the reactant's spin, in which one molecule of the co-reactant binds to the centre, and passes a hydrogen to the leaving ligand's donor atom. No other mechanism was searched, and one may be faster. Any complex of the two reactants isn't calculated here. Where a Lewis acid meets a base such as NH3 or H2O, the barrier from their complex can be higher by 100 kJ/mol or more.", "search": "It's the lowest found in 16 tries with the learned potential OrbMol-v2, refined in PBE0-D3(BJ). Only the potential's own saddle, which lies close by, was followed downhill to both sides.", "check_against_measurements": "This kind of step is unchecked, as the check had no such case. A check on 9 measured activation energies (of β-hydride elimination from alkyls of B, Al and Ga, and of the decay of SiH4, Si2H6 and GeH4) missed its marks, as only 5 gave a saddle in PBE0. With ωB97M-V added for such saddles, 9 of the same cases give one, and ωB97M-V is off by a mean of 10 kJ/mol (6.3%), and most on Si2H6, whose saddle lies under its products. Its changes between like molecules are 83% off, and too few are clear for a verdict.", "from_the_separate_reactants_to_the_saddle_without_tunnelling": {"enthalpy_at_298_K_kJ_per_mol": {"ωB97M-V": 55.9, "PBE0-D3(BJ)": 51.6, "r²SCAN-D4": 45.9, "ωB97M(2)": 61.2, "CCSD(T)": 67.5}, "agreement": "The 5 values agree on its sign. They span 22 kJ/mol, or 39% of ωB97M-V's.", "its_parts_kJ_per_mol": {"ωB97M-V electronic energy": 59.4, "spin–orbit shift": 0.0, "PBE0-D3(BJ) zero-point energy": 2.8, "heating to 298 K": -6.4}, "PBE0-D3(BJ)_entropy_at_298_K_J_per_mol_K": -141, "ωB97M-V_Gibbs_energy_at_1_bar_kJ_per_mol": {"298 K": 98, "500 K": 127, "700 K": 156}, "D3(BJ)_dispersion's_part_of_PBE0's_value_kJ_per_mol": -6.9}, "saddle_in_PBE0-D3(BJ)": {"imaginary_wavenumber_cm⁻¹": 640, "breaking": [{"bond": "F–H", "length_Å": 1.27, "order": 0.27}, {"bond": "Si–N", "length_Å": 1.873, "order": 0.63}], "forming": [{"bond": "N–H", "length_Å": 1.168, "order": 0.55}, {"bond": "Si–F", "length_Å": 2.083, "order": 0.2}], "moving_hydrogen's_intrinsic_charge_e": 0.38, "centre's_intrinsic_charge_e": 0.82, "atoms_Å": "Si 0.000 0.000 0.000; H 1.086 -0.983 0.195; H 0.150 0.373 -1.455; H -1.423 -0.384 0.077; Si -0.647 2.999 0.234; N 0.450 1.681 0.693; Si 2.186 2.054 0.601; H -2.002 2.428 0.067; H -0.621 4.017 1.308; H -0.161 3.589 -1.035; H 2.650 1.839 -0.787; H 2.347 3.481 0.975; H 2.892 1.170 1.551; F -0.150 -0.035 2.077; H 0.186 1.126 1.687"}}, "rates": {"method": "Transition-state theory for this one path, with no tunnelling or recrossing, for a free precursor molecule in 100 Pa of the co-reactant. It's capped where the step or its reverse would outrun the collisions of hard spheres 5 Å across. Where the two bind by over about 90 kJ/mol, most of the precursor can be held as their complex, and reacts more slowly than this. It's the forward rate alone, in the high-pressure limit, so a small molecule at a reactor's pressure can be far slower, and a surface far faster. The rates aren't checked against measurements, and an error of 10 kJ/mol changes one 8-fold at 300 °C. The methods share their entropies, whose error can be tenfold too, and isn't in the spread.", "200 °C": {"log10_of_the_rate_per_s": {"ωB97M-V": -3.6, "PBE0-D3(BJ)": -3.1, "r²SCAN-D4": -2.5, "ωB97M(2)": -4.2, "CCSD(T)": -4.9}, "spread_across_methods_in_powers_of_ten": 2.4, "in_ωB97M-V": {"set_by": "the saddle", "ΔH_kJ_per_mol": 55, "log10_of_the_prefactor_of_exp(−ΔH/RT)_per_s": 2.4}}, "300 °C": {"log10_of_the_rate_per_s": {"ωB97M-V": -2.5, "PBE0-D3(BJ)": -2.1, "r²SCAN-D4": -1.5, "ωB97M(2)": -2.9, "CCSD(T)": -3.5}, "spread_across_methods_in_powers_of_ten": 2.0, "in_ωB97M-V": {"set_by": "the saddle", "ΔH_kJ_per_mol": 54, "log10_of_the_prefactor_of_exp(−ΔH/RT)_per_s": 2.5}}, "400 °C": {"log10_of_the_rate_per_s": {"ωB97M-V": -1.6, "PBE0-D3(BJ)": -1.3, "r²SCAN-D4": -0.9, "ωB97M(2)": -2.1, "CCSD(T)": -2.5}, "spread_across_methods_in_powers_of_ten": 1.7, "in_ωB97M-V": {"set_by": "the saddle", "ΔH_kJ_per_mol": 54, "log10_of_the_prefactor_of_exp(−ΔH/RT)_per_s": 2.6}}}, "species": [{"species": "SiH3(NSi2H6)", "name": "trisilylamine (TSA)", "formula": "H9NSi3", "spin": "singlet", "starts_relaxed": {"by the learned potential": 16, "by DFT, until clearly higher": 1}, "in_PBE0-D3(BJ)": {"bonds_to_the_centre": [{"ligand": "H", "count": 3, "distances_Å": {"Si–H": 1.487}, "bond_order": 0.94, "relaxed_force_constant_N_per_m": 280, "ligand's_intrinsic_charge_e": -0.13}, {"ligand": "NSi2H6", "count": 1, "distances_Å": {"Si–N": 1.735}, "bond_order": 0.85, "relaxed_force_constant_N_per_m": 389, "ligand's_intrinsic_charge_e": -0.38}], "angles_degrees": {"H–Si–H": [108, 109], "H–Si–N": [107, 111]}, "centre's_charge_e": {"intrinsic": 0.79, "Bader": 2.83}, "dipole_moment_D": 0.0, "highest_filled_level_eV": -7.68, "orbital_gap_eV": 7.14, "zero_point_energy_kJ_per_mol": 214.9, "entropy_at_298_K_J_per_mol_K": 361, "strongest_harmonic_infrared_bands_[cm⁻¹,km/mol]": [[938, 1090], [964, 394], [1016, 285], [2213, 455], [2220, 453]], "atoms_Å": "Si 0.000 0.000 0.000; H 1.149 -0.921 0.203; H -0.486 -0.125 -1.398; H -1.106 -0.387 0.913; Si -0.524 2.951 0.202; N 0.563 1.606 0.334; Si 2.214 1.868 0.798; H -1.846 2.410 -0.209; H -0.668 3.662 1.499; H -0.057 3.929 -0.814; H 3.154 1.410 -0.258; H 2.386 3.330 1.008; H 2.544 1.150 2.056"}}, {"species": "HF", "name": "hydrogen fluoride", "formula": "HF", "smiles": "F", "spin": "singlet"}, {"species": "SiH3F", "name": "fluorosilane", "formula": "H3FSi", "spin": "singlet", "starts_relaxed": {"by the learned potential": 16, "by DFT, until clearly higher": 3}, "in_PBE0-D3(BJ)": {"bonds_to_the_centre": [{"ligand": "H", "count": 3, "distances_Å": {"Si–H": 1.481}, "bond_order": 0.93, "relaxed_force_constant_N_per_m": 290, "ligand's_intrinsic_charge_e": -0.15}, {"ligand": "F", "count": 1, "distances_Å": {"Si–F": 1.601}, "bond_order": 0.66, "relaxed_force_constant_N_per_m": 518, "ligand's_intrinsic_charge_e": -0.57}], "angles_degrees": {"F–Si–H": [108], "H–Si–H": [111]}, "centre's_charge_e": {"intrinsic": 1.01, "Bader": 2.88}, "dipole_moment_D": 1.3, "highest_filled_level_eV": -9.79, "orbital_gap_eV": 9.32, "zero_point_energy_kJ_per_mol": 71.4, "entropy_at_298_K_J_per_mol_K": 239, "strongest_harmonic_infrared_bands_[cm⁻¹,km/mol]": [[717, 103], [871, 65], [954, 155], [979, 183], [2250, 287]], "atoms_Å": "Si 0.000 0.000 0.000; H 0.004 1.118 -0.970; H -0.949 0.270 1.104; H 1.362 -0.237 0.529; F -0.480 -1.324 -0.762"}}, {"species": "disilazane", "name": "disilazane", "formula": "H7NSi2", "smiles": "[SiH3]N[SiH3]", "spin": "singlet"}], "run_times": ["search over shapes, conformers and spins, with the learned potential OrbMol-v2, 4 runs (2 to 13 atoms): 10 to 17 s each on 4 vCPUs (AMD EPYC, Intel Xeon).", "PBE0-D3(BJ) relaxations and vibrations, in the DFT code, 4 runs (2 to 13 atoms): 4 to 36 s each on 4 vCPUs (AMD EPYC).", "single points in four functionals, with PBE0's charges and bond orders, in the DFT code, 5 runs (2 to 15 atoms): 9 to 61 s each on 4 vCPUs (AMD EPYC).", "CCSD(T) in a triple-zeta basis, and MP2 in a quadruple-zeta one, in the DFT code, 2 runs (13 to 15 atoms): 15 to 44 s each on 16 vCPUs (AMD EPYC).", "CCSD(T) in a triple-zeta basis, and MP2 in a quadruple-zeta one, in the DFT code, 2 runs (2 to 5 atoms): 3 to 4 s each on 4 vCPUs (AMD EPYC).", "CCSD(T) in a triple-zeta basis, and MP2 in a quadruple-zeta one, in the DFT code (10 atoms): 10 s on 8 vCPUs (AMD EPYC).", "search for the saddle point, with the learned potential OrbMol-v2 (15 atoms): 153 s on 4 vCPUs (AMD EPYC).", "PBE0-D3(BJ) saddle search and vibrations, in the DFT code (15 atoms): 73 s on 4 vCPUs (AMD EPYC)."]}